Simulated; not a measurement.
{"property": "migration barrier, by several methods", "host": "Si2N2O", "host_structure": "orthorhombic", "defect": "interstitial Cl", "charge": 1, "unpaired_electrons": 0, "definition": "The highest point of the lowest path that was found on which the guest can travel without end in at least one direction, counted from the defect's lowest form (a form is a relaxed local minimum), at a fixed charge and spin. As for diffusion in equilibrium, the path needn't pass through that form, though a guest that starts there has to get out of it first. The guest may take a host atom's site while that atom stays beside it (within 3.3 Å for the lowest form, unless the path has a lower one, and about 4.7 Å on the way, or 0.3 Å more in the larger cell). It leaves out the energy to form the defect, and any trapping at others. That path is r²SCAN's, for travel along [0 0 1]. A rough first look in r²SCAN tried the charges +1 and −1. This one was taken as the lowest of those over part of the gap. It needn't be the stable one at a given Fermi level.", "in_every_method": "The structures are r²SCAN's, in fixed supercells on the host's r²SCAN lattice, and the other methods' values are at those. A method shares the doubts of those that it builds on. There is no zero-point, thermal or spin–orbit term, and the two functionals have no added dispersion term. The values are for supercells with no spin polarisation, and a state with opposite moments on two parts of the defect can be lower. A charged cell has a uniform background, and no correction, which would nearly cancel in a barrier.", "check_against_measurements": "The only measured barriers of interstitials in oxides were of H, Li and He in TiO₂, SnO₂ and In₂O₃. The methods agreed far better with each other than with those. The search can miss a lower form or path, which no later method would mend, and a measured barrier can include trapping or be along a harder direction.", "methods": [{"method": "r²SCAN", "program": "dft", "how": "Plane-wave PAW DFT, on the host's r²SCAN lattice, with the supercell fixed and all atoms free. Forms were relaxed from many starts and joined by climbing-image elastic bands, in r²SCAN at 420 eV, in 80 sites with one mean-value k-point. The search then went on from its low forms and hops in 240 sites with the Γ point. In all it took 156 relaxations and 100 bands in r²SCAN. r²SCAN's barrier is from single points on the deciding structures, at 520 eV with one mean-value k-point. Those runs were made earlier, and aren't among the times below.", "known_error": "It missed 5 measured barriers in oxides by 0.42 eV on average (at worst 1.16 too low).", "barrier_eV": 0.76}, {"method": "HSE06", "program": "dft", "how": "r²SCAN's value, plus the change from r²SCAN to HSE06 in self-consistent single points, in 80 sites at 520 eV with one mean-value k-point.", "known_error": "It missed 5 measured barriers in oxides by 0.44 eV on average (at worst 1.17 too low).", "barrier_eV": 0.81}, {"method": "RPA+ on r²SCAN's orbitals", "program": "dft", "how": "r²SCAN's value, plus the change from r²SCAN to exact exchange with random-phase correlation and a local short-range correction, evaluated once on r²SCAN's orbitals. That is for the whole cell of 80 sites at 500 eV, without the cores' correlation, at the one k-point (½, ½, 0).", "known_error": "It missed 5 measured barriers in oxides by 0.47 eV on average (at worst 1.16 too low). Another k-point moved its change by up to 0.24 eV in a test with a small gap, and by 0.03 or less in four others.", "barrier_eV": 0.85, "each_run_with_its_scf": ["7.9 minutes on 32 vCPUs, with 16 GiB", "9.5 minutes on 32 vCPUs, with 16 GiB"]}, {"method": "RPA+ on HSE06's orbitals", "program": "dft", "how": "HSE06's value, plus the change from HSE06 to exact exchange with random-phase correlation and a local short-range correction, evaluated once on HSE06's orbitals. That is for the whole cell of 80 sites at 500 eV, without the cores' correlation, at the one k-point (½, ½, 0).", "known_error": "It missed 5 measured barriers in oxides by 0.47 eV on average (at worst 1.16 too low). Other k-points moved its change by up to 0.05 eV in five hops in Si and Ge.", "barrier_eV": 0.84, "each_run_with_its_scf": ["10.8 minutes on 32 vCPUs, with 24 GiB", "9.6 minutes on 32 vCPUs, with 24 GiB"]}, {"method": "CCSD(T) embedded in RPA+", "program": "dft", "how": "The value in RPA+ on HSE06's orbitals, plus the change when coupled cluster with singles, doubles and perturbative triples replaces it for 62 electrons on and around 1 Cl, 3 O, 4 N and 4 Si, in the same cell and at the same k-point. It keeps about 8 to 11 virtual natural orbitals for each occupied one, with an MP2 correction for more. The rest of the crystal stays in RPA+.", "known_error": "It missed 5 measured barriers in oxides by 0.46 eV on average (at worst 1.13 too low). A larger region or more virtual orbitals moved it by up to 0.03 eV in five simple closed-shell hops.", "barrier_eV": 0.85, "each_run_with_its_scf_and_rpa": ["33.4 minutes on 32 vCPUs, with 38 GiB", "36.2 minutes on 32 vCPUs, with 38 GiB"]}], "warnings_in_those_runs": {"correlation_precision": "With these settings, the correlated method runs partly below double precision."}, "structures": {"about": "r²SCAN's places in the smaller cell, in Å, of the atoms near the change, at the minimum and then at the saddle, where like atoms are paired by nearness. The saddle needn't lie beside the minimum, so the arrows needn't show a single hop, and an atom's periodic image may be nearer to the guest than the place that is shown. A star marks CCSD(T)'s region.", "unit_cell_ang": [[8.884, 0.0, 0.0], [0.0, 5.501, 0.0], [0.0, 0.0, 4.856]], "supercell_ang": [[8.884, -5.501, 0.0], [8.884, 5.501, 0.0], [0.0, -5.501, 9.712]], "atoms": ["Cl* 0.00 0.00 0.00 → -0.37 0.88 -0.56", "O* -0.33 2.66 -0.01 → -0.37 2.53 -0.04", "N* 1.40 -0.98 -0.49 → 1.63 -1.12 -0.55", "O* -0.43 -0.76 -2.56 → -0.37 -0.79 -2.44", "Si* 2.58 0.23 0.30 → 2.56 0.11 0.23", "O* -0.37 -0.65 2.64 → -0.37 -0.62 2.42", "N* 2.23 1.71 -0.48 → 2.26 1.68 -0.50", "N* -2.77 1.57 -0.54 → -3.00 1.68 -0.50", "Si* 1.15 -0.96 -2.32 → 1.24 -1.01 -2.22", "N* -2.46 -1.21 -0.59 → -2.37 -1.12 -0.55", "Si* -1.92 2.86 0.22 → -2.12 2.92 0.25", "Si* 1.25 2.95 0.26 → 1.38 2.92 0.25", "Si 1.13 -2.67 0.29 → 1.21 -2.61 0.23", "N 2.17 0.29 1.96 → 2.14 0.27 1.89", "O -0.41 -2.94 -0.05 → -0.37 -2.89 -0.04", "Si -2.02 -1.05 -2.25 → -1.97 -1.01 -2.22", "Si -3.25 0.09 0.21 → -3.29 0.11 0.23", "Si 1.22 -0.94 2.73 → 1.20 -0.96 2.66"]}, "run_times": ["r²SCAN single point, in the DFT code, 2 runs (81 atoms): 7 to 9 s each on 16 vCPUs (AMD EPYC, Intel Xeon).", "HSE06 single point, in the DFT code, 2 runs (81 atoms): 32 to 33 s each on 16 vCPUs (AMD EPYC, Intel Xeon).", "RPA+ single point on r²SCAN's orbitals, in the DFT code, 2 runs (81 atoms): 474 to 571 s each on 32 vCPUs (AMD EPYC).", "RPA+ single point on HSE06's orbitals, in the DFT code, 2 runs (81 atoms): 574 to 652 s each on 32 vCPUs (AMD EPYC).", "CCSD(T) within RPA+ single point on HSE06's orbitals, in the DFT code, 2 runs (81 atoms): 2,008 to 2,173 s each on 32 vCPUs (AMD EPYC)."]}